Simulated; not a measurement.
{"formula": "Cu6CrO8", "space_group": "Fm-3m", "property": "magnetic ordering temperature, exchange couplings and magnons", "method": {"name": "r²SCAN linear response, with a classical Monte Carlo", "program": "The DFT code and UppASD 6.0.2"}, "notes": ["These values belong to the calculated collinear order, which may well not be the real one, and another order would have others.", "The spins are turned slightly, with all the electrons free to relax, and the energy is mapped on E = −Σ J e·e over pairs of unit vectors, so a positive J favours parallel spins.", "The response leaves out the U with which the crystal was relaxed.", "The model leaves out anisotropy, which can hold a collinear order against a small gain.", "The Curie–Weiss temperature is much rougher than an ordering temperature, and can have the wrong sign where couplings compete.", "A coupling's neighbours are the number of such pairs that an atom of its first site has, on average.", "The remaining notes are on the crystal's structure and ground state.", "In our tests on ten oxides and oxychlorides of divalent Cu, the gap in r²SCAN with a U missed measured ones by 0.4 eV on average, and was from 1.0 too narrow to 0.4 too wide.", "r²SCAN+U can choose the wrong magnetic order, or give one to a crystal that really has none."], "caution": "Some of these results are doubtful; see the notes after them.", "structure": {"cell": {"a": 9.028}, "sites": [["Cu", "24d", 0, 0.25, 0.25], ["Cr", "4a", 0, 0, 0], ["O", "32f", 0.1351, 0.1351, 0.1351]], "relaxed_in": "r²SCAN+U (U = 3 eV on Cu and 1 eV on Cr)", "starting_structure": "a calculated one, made by putting other elements into a structure from the Materials Project or the Crystallography Open Database and relaxing it with the learned potential PET-OMat"}, "values": {"neel_temperature_K": null, "mean_field_temperature_K": null, "curie_weiss_temperature_K": -150, "model_keeps_the_order": false, "magnon_bandwidth_meV": null, "mean_spins_with_what_they_induce_μB": {"Cu": 0.78, "Cr": 2.16}, "chief_couplings": [{"pair": "Cu–Cu", "distance_Å": 3.19, "neighbours": 8, "spins": "42% opposed", "J_meV": {"from": -26.5, "to": -4.3}}, {"pair": "Cu–Cu", "distance_Å": 4.51, "neighbours": 6, "spins": "half opposed", "J_meV": {"from": -11.6, "to": 1.2}}, {"pair": "Cu–Cu", "distance_Å": 5.53, "neighbours": 16, "spins": "half opposed", "J_meV": {"from": -3.1, "to": 4.5}}, {"pair": "Cu–Cu", "distance_Å": 6.38, "neighbours": 12, "spins": "half opposed", "J_meV": {"from": -0.9, "to": 2.4}}, {"pair": "Cu–Cr", "distance_Å": 3.19, "neighbours": 2, "spins": "25% opposed", "J_meV": {"from": -0.7, "to": 4.4}}, {"pair": "Cu–Cr", "distance_Å": 5.53, "neighbours": 4, "spins": "half opposed", "J_meV": {"from": -1.2, "to": 0.0}}]}, "ground_state": {"method": "r²SCAN+U", "program": "dft", "energy_above_hull_meV_per_atom": 118, "magnetic_order": "antiferromagnetic"}, "notes_on_the_results": {"notes": ["In this calculation it is an insulator, with a gap of 0.17 eV. That is judged on a k-mesh, between whose points so narrow a gap may close. The moment on O (0.20 μB) counts as induced, and not as a spin. Induced moments are by Hirshfeld's partitioning.", "All of one atom's couplings add up to: Cu −4.09, Cr +24.6 meV. In such a sum each counts as positive where it favours this order. The model fades them out between 7 and 14 Å, and each sum is of the faded ones, though the chief couplings are given whole. Pairs that the crystal's symmetry relates have different couplings in this order, which no Heisenberg model on a rigid lattice would give. One cause may be that the order strains the cell, so that the pairs' lengths differ from those listed by up to 0.05 Å. The couplings are therefore averaged, and then add up to: Cu −11.1, Cr +15.5 meV. In the model, parallel spins lie 36 meV per spin above this order, with the structure held.", "Cooled in UppASD, the model ends in a spiral or canted state, 22 meV per spin below this order. In that state the Cu–Cu pairs at 3.19 Å that are parallel in this order have a mean cosine of −0.50, and the Cu–Cu pairs at 4.51 Å that are opposed in this order have a mean cosine of +0.33. That is for the averaged couplings. With those that were calculated, a small turn lowers this order's energy markedly, so a canted state or another order may lie lower.", "In a classical Monte Carlo (UppASD) the cooled state orders at 66 K, against 166 K in mean field. Since that state isn't the collinear order that was calculated, neither of its temperatures is given as a value. Couplings from small turns may not hold so far from the calculated order, so they suggest only that turning some spins would lower it.", "The response is on a k-mesh of 81 points, with a smearing of 0.05 eV. The DFT code warned that this smearing is too wide for a gap on that mesh, so the couplings may be far from those at 0 K.", "With the same couplings, quantum spins that all had one S would have mean-field and Curie–Weiss temperatures (S + 1)/S times as large as these classical ones. But the model's moments differ in size, and if the real spins do too, no such factor holds.", "For Cr, Mn, Fe and Ni, r²SCAN's couplings are usually too strong (judging by Alaei et al., arXiv:2504.15764). Classical spins order too low, which partly hides that in the temperature.", "On Cu, r²SCAN's magnons are probably too high, as Sr₂CuO₂Cl₂'s are by nearly half.", "The remaining notes are on the crystal's structure and ground state.", "In its magnetic order, a distortion strains the crystal by up to 0.4% and shifts atoms by up to 0.03 Å, which is averaged out in the structure that is given."]}, "run_times": {"this_property": ["r²SCAN single point (30 atoms, 48 k-points, spin-polarised, light settings): 65 s on 16 vCPUs (Intel Xeon).", "r²SCAN single point with exchange couplings (30 atoms, 81 k-points, spin-polarised): 22 min on 16 vCPUs (Intel Xeon).", "UppASD, classical Heisenberg Monte Carlo temperature scan with the model's ground state (14 spins and 3,234 couplings per cell, supercells of some thousands of spins): 4.3 min on 2 vCPUs (AMD EPYC).", "Together these used 6.3 vCPU-hours."]}}